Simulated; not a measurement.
{"material": "amorphous B₀.₉Zn₀.₁O₁.₄₅ on Si", "family": "amorphous insulators on silicon, germanium and other cubic channels", "design": {"channel": "Si", "host": "B", "guest": "Zn", "share": 0.1, "nitrogen": 0}, "what": "one periodic stack of amorphous B₀.₉Zn₀.₁O₁.₄₅ and Si(001), with two interfaces", "formula": "Zn6B54O103Si88", "method": "A stack is periodic, with two abrupt interfaces on Si(001), and has no native oxide, interlayer, hydrogen or fixed charge. The insulator has just enough extra anions to take the electrons of the faces' cut bonds. The insulator was melted and quenched between the faces by the learned potential PET-MAD, with every mass set to 25 u, under restraints that keep the channel whole, its back bonds free of anions, the anions apart and the film unpolarised. Then r²SCAN relaxed it for up to about eight steps at one k-point, with the channel's inner planes held, and lined up the two sides by the potentials at their atoms. The insulator's edges are medians over 6 cells of the glass alone, which PET-MAD quenched and r²SCAN relaxed. They are from PBE0 with 1/ε∞ of exact exchange, in one snapshot of PET-MAD's zero-point and 300 K vibrations. The channel's edges are HSE06's at r²SCAN's lattice, with the valence edge raised as spin–orbit coupling raises r²SCAN's. The code is our DFT code, but for the channel's lattice and spin–orbit shift and the glass's ε∞, which are VASP's.", "check_against_measurements": {"summary": "This method failed its check, against internal photoemission from one group on 12 channels and photoemission from seven groups on silicon. Between channels, a change in the insulator's conduction edge over the channel's valence edge was 0.68 eV off (root mean square), where 0.5 was allowed and predicting no change gives 0.70. A change of insulator was 0.69 eV off for electrons, against 0.64, and 0.87 for holes, against 0.92. Without silica, both were about twice as far off as predicting no change. Against internal photoemission, the conduction edges of insulators other than silica lay 0.5 eV too low on silicon, on average, and 0.5 eV too high on germanium. Barriers for holes were 0.7 eV too high on average, and Al₂O₃'s and HfO₂'s on silicon 0.9 to 2.3 eV too high. Nine of the alloy channels weren't compared, SiGe among them. The channel's gap, which the barrier for electrons subtracts, is unchecked, as are the density, the permittivity and the bonds.", "properties": {}}, "caveats": ["The potential feels no long-range field, and it sets where the ions near the interface end up, and so the interface's dipole. Melting eight pairs again in r²SCAN moved their mean barriers by up to 0.7 eV, and the standard errors leave that out.", "A stack has a gap if r²SCAN gives it over 0.3 eV at its one k-point. The others are averaged in, and the mean is unsound if they are the majority.", "By our own rule, a cell is partly crystallised if its cations' strongest Bragg peak is over half a perfect crystal's. Glassy ones have 0.15 to 0.4 of it, and some lie between.", "The hybrid's gaps of these glasses can miss those of real films by about 2 eV either way. Silica's is 9.9 eV against a measured 8.9 (Afanas'ev and Stesmans, 2000)."], "this_stack": {"electron_barrier_ev": 3.238, "hole_barrier_ev": 4.958, "r2scan_gap_at_one_k_point_ev": 0.062}, "mean_of_all_stacks": {"electron_barrier_ev": 3.129, "hole_barrier_ev": 5.066, "percent_with_a_gap": 90.0}, "partly_crystallised": false, "strongest_bragg_peak_of_the_cations": 0.153, "mean_atom_of_the_channel_faces": {"bonds_to_insulator_anions": 2.062, "bonds_to_insulator_cations": 0.0, "bonds_along_the_face": 0.0, "share_with_under_four_bonds": 0.0}, "largest_force_left_ev_angstrom": 0.4, "quench_ps": 13.8, "structure_from_learned_potential": {"lattice_angstrom": [[10.88, 0.0, 0.0], [0.0, 10.88, 0.0], [0.0, 0.0, 35.136]], "sites_fractional": [["Si", 0.9817, 0.975, 0.3865], ["Si", 0.2768, 0.2619, 0.4055], ["Si", 0.9906, 0.4805, 0.3829], ["Si", 0.2702, 0.7669, 0.3844], ["Si", 0.4673, 0.979, 0.3867], ["Si", 0.79, 0.2744, 0.3847], ["Si", 0.4731, 0.4739, 0.3868], ["Si", 0.7724, 0.7694, 0.3877], ["Si", 0.1358, 0.3664, 0.3485], ["Si", 0.3605, 0.1318, 0.3514], ["Si", 0.1245, 0.8724, 0.3475], ["Si", 0.3769, 0.6218, 0.3477], ["Si", 0.6244, 0.3688, 0.35], ["Si", 0.8856, 0.1253, 0.3477], ["Si", 0.6226, 0.876, 0.3509], ["Si", 0.8731, 0.6235, 0.3479], ["Si", 0.0066, 0.2519, 0.3092], ["Si", 0.2474, 0.0027, 0.3102], ["Si", 0.9992, 0.7474, 0.3093], ["Si", 0.2484, 0.4992, 0.3095], ["Si", 0.4971, 0.2454, 0.3112], ["Si", 0.749, 0.002, 0.3111], ["Si", 0.5029, 0.7498, 0.3103], ["Si", 0.745, 0.4987, 0.3102], ["Si", 0.125, 0.125, 0.2709], ["Si", 0.375, 0.375, 0.2709], ["Si", 0.125, 0.625, 0.2709], ["Si", 0.375, 0.875, 0.2709], ["Si", 0.625, 0.125, 0.2709], ["Si", 0.875, 0.375, 0.2709], ["Si", 0.625, 0.625, 0.2709], ["Si", 0.875, 0.875, 0.2709], ["Si", 0.0, 0.0, 0.2322], ["Si", 0.25, 0.25, 0.2322], ["Si", 0.0, 0.5, 0.2322], ["Si", 0.25, 0.75, 0.2322], ["Si", 0.5, 0.0, 0.2322], ["Si", 0.75, 0.25, 0.2322], ["Si", 0.5, 0.5, 0.2322], ["Si", 0.75, 0.75, 0.2322], ["Si", 0.125, 0.375, 0.1935], ["Si", 0.375, 0.125, 0.1935], ["Si", 0.125, 0.875, 0.1935], ["Si", 0.375, 0.625, 0.1935], ["Si", 0.625, 0.375, 0.1935], ["Si", 0.875, 0.125, 0.1935], ["Si", 0.625, 0.875, 0.1935], ["Si", 0.875, 0.625, 0.1935], ["Si", 0.0, 0.25, 0.1548], ["Si", 0.25, 0.0, 0.1548], ["Si", 0.0, 0.75, 0.1548], ["Si", 0.25, 0.5, 0.1548], ["Si", 0.5, 0.25, 0.1548], ["Si", 0.75, 0.0, 0.1548], ["Si", 0.5, 0.75, 0.1548], ["Si", 0.75, 0.5, 0.1548], ["Si", 0.125, 0.125, 0.1161], ["Si", 0.375, 0.375, 0.1161], ["Si", 0.125, 0.625, 0.1161], ["Si", 0.375, 0.875, 0.1161], ["Si", 0.625, 0.125, 0.1161], ["Si", 0.875, 0.375, 0.1161], ["Si", 0.625, 0.625, 0.1161], ["Si", 0.875, 0.875, 0.1161], ["Si", 0.9992, 0.0021, 0.0765], ["Si", 0.2481, 0.2496, 0.0772], ["Si", 0.0026, 0.5024, 0.0764], ["Si", 0.2473, 0.7492, 0.0767], ["Si", 0.5008, 0.9995, 0.0779], ["Si", 0.7512, 0.2481, 0.0768], ["Si", 0.4988, 0.5024, 0.0784], ["Si", 0.752, 0.7494, 0.079], ["Si", 0.1268, 0.3757, 0.0372], ["Si", 0.3718, 0.1187, 0.0398], ["Si", 0.1224, 0.8738, 0.0379], ["Si", 0.3748, 0.6244, 0.039], ["Si", 0.625, 0.3796, 0.0408], ["Si", 0.88, 0.1304, 0.0361], ["Si", 0.6339, 0.878, 0.0416], ["Si", 0.8748, 0.6315, 0.0391], ["Si", 0.9799, 0.2816, 0.9969], ["Si", 0.226, 0.0186, 0.0004], ["Si", 0.9753, 0.7734, 0.9989], ["Si", 0.2835, 0.4694, 0.0007], ["Si", 0.4878, 0.2608, 0.006], ["Si", 0.7713, 0.982, 0.0004], ["Si", 0.5059, 0.7555, 0.0055], ["Si", 0.7666, 0.4881, 0.0025], ["B", 0.9515, 0.3577, 0.5094], ["O", 0.2728, 0.5635, 0.7777], ["B", 0.3695, 0.7474, 0.5521], ["B", 0.4019, 0.5538, 0.6522], ["O", 0.6458, 0.6749, 0.9142], ["B", 0.2349, 0.203, 0.8273], ["O", 0.0127, 0.8367, 0.4663], ["O", 0.5914, 0.1121, 0.5439], ["B", 0.6817, 0.6757, 0.5299], ["O", 0.8424, 0.8436, 0.606], ["O", 0.2414, 0.5131, 0.9576], ["B", 0.5601, 0.1796, 0.8084], ["O", 0.3622, 0.6748, 0.655], ["O", 0.734, 0.7158, 0.4967], ["B", 0.9053, 0.3766, 0.8525], ["O", 0.7673, 0.4213, 0.6539], ["B", 0.3454, 0.797, 0.6453], ["B", 0.6223, 0.8586, 0.8578], ["O", 0.0142, 0.451, 0.4945], ["O", 0.5923, 0.5864, 0.53], ["O", 0.0242, 0.4109, 0.8616], ["Zn", 0.1315, 0.1694, 0.4674], ["O", 0.2941, 0.4082, 0.5664], ["O", 0.1596, 0.7302, 0.9068], ["B", 0.1388, 0.4638, 0.4891], ["O", 0.8839, 0.3847, 0.3984], ["O", 0.3646, 0.4734, 0.6254], ["B", 0.5643, 0.2386, 0.6964], ["O", 0.2993, 0.0521, 0.7546], ["O", 0.7331, 0.5514, 0.8643], ["B", 0.2854, 0.4921, 0.5949], ["O", 0.2203, 0.381, 0.5045], ["B", 0.0604, 0.9512, 0.462], ["B", 0.7163, 0.4363, 0.8797], ["O", 0.5838, 0.6649, 0.9781], ["Zn", 0.0754, 0.1387, 0.9371], ["Zn", 0.6657, 0.5384, 0.6711], ["O", 0.811, 0.138, 0.5492], ["O", 0.5675, 0.1542, 0.8461], ["O", 0.6395, 0.2376, 0.6624], ["O", 0.8009, 0.8385, 0.6722], ["O", 0.0014, 0.4148, 0.7637], ["B", 0.2861, 0.4747, 0.9232], ["O", 0.6318, 0.8738, 0.6027], ["B", 0.4253, 0.7444, 0.8435], ["Zn", 0.4756, 0.6723, 0.7084], ["B", 0.869, 0.2285, 0.5308], ["O", 0.0756, 0.0534, 0.8914], ["B", 0.351, 0.8732, 0.953], ["O", 0.4827, 0.519, 0.6804], ["O", 0.7058, 0.0323, 0.9612], ["O", 0.215, 0.7036, 0.4228], ["B", 0.6258, 0.4699, 0.4451], ["O", 0.2489, 0.8527, 0.6625], ["B", 0.8902, 0.1072, 0.6701], ["B", 0.7346, 0.812, 0.589], ["B", 0.4107, 0.1243, 0.6612], ["O", 0.3025, 0.0674, 0.6624], ["B", 0.6951, 0.6608, 0.8785], ["O", 0.719, 0.5305, 0.4626], ["O", 0.9785, 0.2301, 0.5087], ["O", 0.0282, 0.7101, 0.9606], ["O", 0.2074, 0.4499, 0.8935], ["B", 0.8973, 0.37, 0.7783], ["O", 0.4515, 0.1876, 0.6931], ["O", 0.8743, 0.3497, 0.8163], ["O", 0.0496, 0.5574, 0.4185], ["O", 0.7364, 0.5314, 0.9581], ["B", 0.6936, 0.1412, 0.5637], ["B", 0.5773, 0.1311, 0.5053], ["B", 0.6816, 0.2425, 0.4529], ["O", 0.3611, 0.8001, 0.9227], ["B", 0.6084, 0.0809, 0.8744], ["B", 0.0814, 0.4749, 0.8904], ["O", 0.5598, 0.1919, 0.9717], ["O", 0.8434, 0.3551, 0.5307], ["O", 0.0805, 0.0649, 0.7531], ["O", 0.0625, 0.6808, 0.5533], ["O", 0.4451, 0.1647, 0.7917], ["B", 0.2261, 0.9722, 0.6715], ["O", 0.124, 0.1187, 0.9887], ["O", 0.4844, 0.1239, 0.629], ["O", 0.4983, 0.8418, 0.8513], ["O", 0.1177, 0.9937, 0.689], ["B", 0.597, 0.1746, 0.6283], ["O", 0.2518, 0.3284, 0.8145], ["O", 0.8628, 0.227, 0.6614], ["B", 0.316, 0.4124, 0.5282], ["O", 0.4454, 0.8096, 0.7361], ["O", 0.8715, 0.8782, 0.3951], ["Zn", 0.1469, 0.4413, 0.7861], ["O", 0.3669, 0.3827, 0.4038], ["O", 0.6598, 0.2298, 0.791], ["B", 0.6922, 0.2863, 0.7579], ["B", 0.4821, 0.4193, 0.8896], ["B", 0.0755, 0.6681, 0.9268], ["O", 0.1806, 0.5679, 0.472], ["O", 0.125, 0.0132, 0.4884], ["O", 0.6522, 0.6932, 0.6929], ["O", 0.5124, 0.0396, 0.4277], ["O", 0.6111, 0.3459, 0.4497], ["O", 0.4107, 0.4562, 0.9194], ["B", 0.2724, 0.7799, 0.8934], ["O", 0.6826, 0.1751, 0.6014], ["B", 0.8403, 0.9014, 0.6409], ["O", 0.6272, 0.9043, 0.7071], ["B", 0.4388, 0.1071, 0.4514], ["B", 0.6932, 0.8116, 0.6902], ["O", 0.2414, 0.9036, 0.8734], ["Zn", 0.039, 0.7686, 0.5112], ["O", 0.8147, 0.36, 0.8799], ["B", 0.5109, 0.8484, 0.5959], ["O", 0.2941, 0.2129, 0.8622], ["B", 0.4189, 0.0742, 0.7657], ["O", 0.6039, 0.4043, 0.8945], ["O", 0.8721, 0.8776, 0.9866], ["O", 0.0392, 0.0163, 0.4273], ["B", 0.6556, 0.6228, 0.9493], ["B", 0.7282, 0.6571, 0.462], ["O", 0.0247, 0.5611, 0.9119], ["B", 0.047, 0.0485, 0.7157], ["O", 0.5425, 0.5348, 0.424], ["O", 0.6099, 0.2893, 0.7275], ["O", 0.3782, 0.6438, 0.5302], ["O", 0.3395, 0.1706, 0.4393], ["O", 0.7014, 0.7612, 0.8556], ["O", 0.432, 0.4443, 0.5156], ["O", 0.475, 0.8102, 0.5609], ["O", 0.9324, 0.0877, 0.7062], ["O", 0.6656, 0.9707, 0.8673], ["O", 0.6761, 0.1724, 0.4852], ["O", 0.4299, 0.8627, 0.9833], ["B", 0.62, 0.1135, 0.9478], ["O", 0.5148, 0.0097, 0.7518], ["O", 0.4259, 0.3992, 0.8545], ["B", 0.4723, 0.5605, 0.5246], ["O", 0.2631, 0.9629, 0.9574], ["O", 0.9974, 0.2801, 0.9514], ["O", 0.2579, 0.7756, 0.5667], ["O", 0.8006, 0.3447, 0.7532], ["O", 0.7558, 0.204, 0.4248], ["O", 0.1819, 0.1104, 0.8095], ["O", 0.205, 0.5866, 0.5953], ["O", 0.589, 0.1219, 0.9104], ["O", 0.7312, 0.7231, 0.4297], ["O", 0.4656, 0.1117, 0.4898], ["B", 0.3288, 0.3281, 0.8479], ["B", 0.7683, 0.3031, 0.6587], ["B", 0.359, 0.617, 0.7939], ["O", 0.1479, 0.2826, 0.4277], ["B", 0.1707, 0.6798, 0.5704], ["B", 0.146, 0.6103, 0.4366], ["O", 0.7285, 0.7205, 0.5631], ["O", 0.4495, 0.6733, 0.8096], ["O", 0.3274, 0.7066, 0.863], ["O", 0.8786, 0.0206, 0.6426], ["B", 0.1889, 0.0759, 0.7711], ["O", 0.4317, 0.8607, 0.6259], ["B", 0.1591, 0.9787, 0.8827], ["O", 0.3842, 0.3608, 0.9922], ["O", 0.8697, 0.3838, 0.0005], ["O", 0.3696, 0.8702, 0.3992], ["B", 0.5257, 0.9018, 0.7312]]}, "structure_after_r2scan": {"lattice_angstrom": [[10.88, 0.0, 0.0], [0.0, 10.88, 0.0], [0.0, 0.0, 35.136]], "sites_fractional": [["Si", 0.9803, 0.9725, 0.3862], ["Si", 0.2968, 0.249, 0.4079], ["Si", 0.9884, 0.4821, 0.384], ["Si", 0.2697, 0.7659, 0.3829], ["Si", 0.4697, 0.9743, 0.3859], ["Si", 0.7878, 0.2759, 0.3854], ["Si", 0.4738, 0.4743, 0.3861], ["Si", 0.7688, 0.771, 0.3858], ["Si", 0.1265, 0.3742, 0.3461], ["Si", 0.3628, 0.1312, 0.3517], ["Si", 0.1237, 0.8725, 0.3475], ["Si", 0.3774, 0.6213, 0.3474], ["Si", 0.6255, 0.3703, 0.3504], ["Si", 0.8832, 0.1253, 0.3489], ["Si", 0.6222, 0.876, 0.3487], ["Si", 0.873, 0.6238, 0.3478], ["Si", 0.0034, 0.2487, 0.309], ["Si", 0.2473, 0.0026, 0.3104], ["Si", 0.9992, 0.7474, 0.3092], ["Si", 0.2503, 0.4996, 0.3091], ["Si", 0.4981, 0.2466, 0.3114], ["Si", 0.75, 0.0028, 0.3105], ["Si", 0.5017, 0.7488, 0.3094], ["Si", 0.746, 0.4983, 0.3101], ["Si", 0.125, 0.125, 0.2709], ["Si", 0.375, 0.375, 0.2709], ["Si", 0.125, 0.625, 0.2709], ["Si", 0.375, 0.875, 0.2709], ["Si", 0.625, 0.125, 0.2709], ["Si", 0.875, 0.375, 0.2709], ["Si", 0.625, 0.625, 0.2709], ["Si", 0.875, 0.875, 0.2709], ["Si", 0.0, 0.0, 0.2322], ["Si", 0.25, 0.25, 0.2322], ["Si", 0.0, 0.5, 0.2322], ["Si", 0.25, 0.75, 0.2322], ["Si", 0.5, 0.0, 0.2322], ["Si", 0.75, 0.25, 0.2322], ["Si", 0.5, 0.5, 0.2322], ["Si", 0.75, 0.75, 0.2322], ["Si", 0.125, 0.375, 0.1935], ["Si", 0.375, 0.125, 0.1935], ["Si", 0.125, 0.875, 0.1935], ["Si", 0.375, 0.625, 0.1935], ["Si", 0.625, 0.375, 0.1935], ["Si", 0.875, 0.125, 0.1935], ["Si", 0.625, 0.875, 0.1935], ["Si", 0.875, 0.625, 0.1935], ["Si", 0.0, 0.25, 0.1548], ["Si", 0.25, 0.0, 0.1548], ["Si", 0.0, 0.75, 0.1548], ["Si", 0.25, 0.5, 0.1548], ["Si", 0.5, 0.25, 0.1548], ["Si", 0.75, 0.0, 0.1548], ["Si", 0.5, 0.75, 0.1548], ["Si", 0.75, 0.5, 0.1548], ["Si", 0.125, 0.125, 0.1161], ["Si", 0.375, 0.375, 0.1161], ["Si", 0.125, 0.625, 0.1161], ["Si", 0.375, 0.875, 0.1161], ["Si", 0.625, 0.125, 0.1161], ["Si", 0.875, 0.375, 0.1161], ["Si", 0.625, 0.625, 0.1161], ["Si", 0.875, 0.875, 0.1161], ["Si", 0.9998, 0.0017, 0.0764], ["Si", 0.249, 0.2476, 0.0772], ["Si", 0.002, 0.5024, 0.0765], ["Si", 0.2465, 0.7497, 0.0771], ["Si", 0.5006, 0.9996, 0.0779], ["Si", 0.7521, 0.2472, 0.0766], ["Si", 0.5, 0.5017, 0.0787], ["Si", 0.7515, 0.7493, 0.0785], ["Si", 0.1262, 0.3745, 0.0379], ["Si", 0.3713, 0.1164, 0.039], ["Si", 0.1211, 0.8719, 0.0376], ["Si", 0.3746, 0.625, 0.0402], ["Si", 0.6249, 0.3784, 0.0406], ["Si", 0.8822, 0.1302, 0.0355], ["Si", 0.632, 0.8786, 0.0409], ["Si", 0.874, 0.6297, 0.0383], ["Si", 0.9844, 0.2809, 0.9962], ["Si", 0.2249, 0.015, 0.9995], ["Si", 0.9732, 0.7732, 0.9984], ["Si", 0.2829, 0.4704, 0.003], ["Si", 0.4856, 0.2618, 0.0062], ["Si", 0.7715, 0.9824, 0.0005], ["Si", 0.5043, 0.7532, 0.0056], ["Si", 0.7679, 0.4831, 0.0023], ["B", 0.9528, 0.3675, 0.5095], ["O", 0.2856, 0.5596, 0.7829], ["B", 0.3631, 0.7645, 0.5626], ["B", 0.4047, 0.5619, 0.6586], ["O", 0.6377, 0.6739, 0.9169], ["B", 0.2382, 0.1908, 0.8295], ["O", 0.0157, 0.8286, 0.4678], ["O", 0.6081, 0.1122, 0.5468], ["B", 0.6743, 0.7116, 0.5288], ["O", 0.8473, 0.8533, 0.6083], ["O", 0.2375, 0.5187, 0.9608], ["B", 0.5646, 0.1725, 0.8092], ["O", 0.3398, 0.6704, 0.6607], ["O", 0.714, 0.7459, 0.4933], ["B", 0.8971, 0.3626, 0.8594], ["O", 0.7772, 0.4217, 0.6625], ["B", 0.3498, 0.7946, 0.6582], ["B", 0.6029, 0.8462, 0.8607], ["O", 0.0142, 0.4625, 0.4955], ["O", 0.5845, 0.6245, 0.5327], ["O", 0.0159, 0.3851, 0.8701], ["Zn", 0.1168, 0.1638, 0.4656], ["O", 0.3391, 0.4199, 0.5692], ["O", 0.1417, 0.7018, 0.9014], ["B", 0.1387, 0.4837, 0.4938], ["O", 0.8841, 0.3844, 0.3993], ["O", 0.3705, 0.4755, 0.6318], ["B", 0.5701, 0.2471, 0.699], ["O", 0.3075, 0.051, 0.7533], ["O", 0.736, 0.5449, 0.8704], ["B", 0.3014, 0.4897, 0.5996], ["O", 0.2164, 0.4102, 0.514], ["B", 0.0558, 0.9457, 0.463], ["B", 0.7109, 0.4306, 0.8852], ["O", 0.5855, 0.6558, 0.9815], ["Zn", 0.0807, 0.1408, 0.9354], ["Zn", 0.6776, 0.5405, 0.6827], ["O", 0.8248, 0.1452, 0.5511], ["O", 0.5754, 0.134, 0.8451], ["O", 0.6505, 0.2384, 0.6661], ["O", 0.8095, 0.8104, 0.6727], ["O", 0.0101, 0.4063, 0.7729], ["B", 0.2797, 0.4736, 0.9269], ["O", 0.6365, 0.8746, 0.6098], ["B", 0.4135, 0.7335, 0.8426], ["Zn", 0.4788, 0.6581, 0.7295], ["B", 0.8748, 0.2354, 0.5309], ["O", 0.0699, 0.0507, 0.8909], ["B", 0.3407, 0.8585, 0.952], ["O", 0.4977, 0.5378, 0.6828], ["O", 0.7051, 0.0375, 0.9621], ["O", 0.2132, 0.7033, 0.4211], ["B", 0.6189, 0.4804, 0.4472], ["O", 0.2526, 0.8631, 0.671], ["B", 0.883, 0.0972, 0.6791], ["B", 0.7383, 0.8273, 0.5913], ["B", 0.4212, 0.1343, 0.662], ["O", 0.3178, 0.0706, 0.661], ["B", 0.6861, 0.6539, 0.8812], ["O", 0.7051, 0.5485, 0.4656], ["O", 0.9779, 0.2397, 0.5053], ["O", 0.029, 0.7165, 0.9594], ["O", 0.1987, 0.431, 0.9], ["B", 0.9014, 0.3686, 0.7853], ["O", 0.4556, 0.2027, 0.6936], ["O", 0.8661, 0.348, 0.8223], ["O", 0.0521, 0.5515, 0.4201], ["O", 0.7354, 0.5265, 0.958], ["B", 0.7083, 0.147, 0.5669], ["B", 0.5931, 0.1288, 0.5081], ["B", 0.6844, 0.2532, 0.4551], ["O", 0.3362, 0.7772, 0.9238], ["B", 0.6083, 0.0695, 0.8766], ["B", 0.0716, 0.4508, 0.8987], ["O", 0.5555, 0.1972, 0.9707], ["O", 0.8493, 0.3617, 0.5323], ["O", 0.0903, 0.0353, 0.7564], ["O", 0.0741, 0.6768, 0.5547], ["O", 0.4505, 0.1594, 0.7918], ["B", 0.2365, 0.9856, 0.6749], ["O", 0.1262, 0.1173, 0.9874], ["O", 0.4988, 0.1332, 0.6304], ["O", 0.4803, 0.8364, 0.8539], ["O", 0.1275, 0.0275, 0.6887], ["B", 0.612, 0.1816, 0.6312], ["O", 0.2499, 0.3158, 0.8176], ["O", 0.8691, 0.2221, 0.6731], ["B", 0.3268, 0.4386, 0.531], ["O", 0.4513, 0.8316, 0.7207], ["O", 0.8707, 0.8752, 0.3951], ["Zn", 0.1587, 0.4568, 0.7895], ["O", 0.3672, 0.3801, 0.4015], ["O", 0.6626, 0.2291, 0.7927], ["B", 0.698, 0.2908, 0.7613], ["B", 0.4741, 0.4191, 0.8928], ["B", 0.0658, 0.6536, 0.9275], ["O", 0.1791, 0.583, 0.4739], ["O", 0.1165, 0.0114, 0.4895], ["O", 0.6708, 0.6886, 0.7086], ["O", 0.5198, 0.0259, 0.4274], ["O", 0.615, 0.3562, 0.4517], ["O", 0.4043, 0.4656, 0.9214], ["B", 0.2547, 0.76, 0.892], ["O", 0.6982, 0.1842, 0.604], ["B", 0.8368, 0.8947, 0.6456], ["O", 0.6571, 0.9076, 0.7098], ["B", 0.458, 0.0968, 0.4532], ["B", 0.7109, 0.8008, 0.6977], ["O", 0.2236, 0.8878, 0.8742], ["Zn", 0.0508, 0.7671, 0.5133], ["O", 0.8034, 0.3473, 0.8854], ["B", 0.5129, 0.8512, 0.6071], ["O", 0.293, 0.1998, 0.8651], ["B", 0.4274, 0.0749, 0.7639], ["O", 0.5955, 0.4035, 0.8978], ["O", 0.8704, 0.8775, 0.9857], ["O", 0.034, 0.0109, 0.4282], ["B", 0.6527, 0.6179, 0.9512], ["B", 0.7123, 0.6745, 0.4613], ["O", 0.0143, 0.5397, 0.9194], ["B", 0.0531, 0.0388, 0.7193], ["O", 0.5352, 0.5377, 0.4242], ["O", 0.6181, 0.2981, 0.7297], ["O", 0.3709, 0.6765, 0.5345], ["O", 0.3675, 0.1758, 0.4433], ["O", 0.6797, 0.7467, 0.8558], ["O", 0.4277, 0.4852, 0.512], ["O", 0.4658, 0.8302, 0.5716], ["O", 0.9318, 0.0619, 0.713], ["O", 0.6528, 0.953, 0.8732], ["O", 0.6836, 0.1886, 0.4886], ["O", 0.4301, 0.8516, 0.9796], ["B", 0.6198, 0.1182, 0.9482], ["O", 0.5254, 0.0204, 0.7472], ["O", 0.4197, 0.3888, 0.8584], ["B", 0.4657, 0.5975, 0.5256], ["O", 0.2597, 0.9548, 0.9571], ["O", 0.0089, 0.284, 0.9508], ["O", 0.2543, 0.7734, 0.5809], ["O", 0.8072, 0.3482, 0.7579], ["O", 0.7521, 0.2085, 0.4261], ["O", 0.195, 0.0943, 0.8108], ["O", 0.2043, 0.5675, 0.5965], ["O", 0.5943, 0.127, 0.9104], ["O", 0.7173, 0.7272, 0.4267], ["O", 0.4891, 0.0899, 0.4912], ["B", 0.3241, 0.3173, 0.8512], ["B", 0.7801, 0.3039, 0.6672], ["B", 0.3924, 0.6157, 0.781], ["O", 0.162, 0.2667, 0.426], ["B", 0.1735, 0.6721, 0.5767], ["B", 0.1452, 0.6137, 0.4372], ["O", 0.7349, 0.7604, 0.5589], ["O", 0.453, 0.6741, 0.8103], ["O", 0.3146, 0.6946, 0.8616], ["O", 0.8516, 0.0188, 0.6508], ["B", 0.1999, 0.0608, 0.7729], ["O", 0.4478, 0.8479, 0.6396], ["B", 0.1469, 0.9684, 0.8832], ["O", 0.3816, 0.3615, 0.9922], ["O", 0.8689, 0.3776, 0.9984], ["O", 0.3684, 0.8694, 0.3979], ["B", 0.5394, 0.913, 0.7258]]}, "definitions": "The barrier for holes is the channel's valence edge less the insulator's, and that for electrons is the insulator's conduction edge less the channel's. By our own rule, the glass's valence edge passes over one filled level for every 20 anions, which in oxides usually puts it 0.2 to 0.7 eV under the highest, and with nitrogen can put it further. Its conduction edge passes over up to as many empty levels that are spread over fewer than ten atoms.", "run_times": ["r²SCAN and HSE06 on the channel's crystal in our DFT code (8 atoms): 26 s on 16 vCPUs (Intel Xeon).", "melt, quench and vibrations of the glass with PET-MAD, 6 runs (130 atoms): 3,396 to 3,554 s each on 4 vCPUs (AMD EPYC).", "r²SCAN relaxation of the glass in our DFT code, 6 runs (130 atoms): 286 to 789 s each on 16 vCPUs (AMD EPYC).", "levels of the glass in our DFT code, once with HSE06 and twice with dielectric-dependent PBE0, 6 runs (130 atoms): 367 to 779 s each on 16 vCPUs (AMD EPYC, Intel Xeon).", "melt and quench of the insulator on the channel with PET-MAD, 10 runs (251 atoms): 706 to 3,174 s each on 16 vCPUs (AMD EPYC, Intel Xeon).", "r²SCAN relaxation of the stack in our DFT code, 10 runs (251 atoms): 131 to 275 s each on 16 vCPUs (AMD EPYC, Intel Xeon)."]}